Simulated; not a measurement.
{"material": "MgS₀.₄₃₇₅Te₀.₅₆₂₅/GaSb on GaSb(110)", "family": "junctions between semiconductors of different families", "design": {"substrate": "GaSb", "face": "110", "first": "MgS0.4375Te0.5625", "second": "GaSb"}, "junction": "MgS₀.₄₃₇₅Te₀.₅₆₂₅/GaSb on GaSb(110)", "substrate": "GaSb", "face": "110", "method": "VASP. Each layer is strained to the substrate's lattice and relaxed in r²SCAN+rVV10. Its band edges are HSE06's, plus the shift that spin–orbit coupling gives the valence edge in r²SCAN. A superlattice of the two, relaxed in r²SCAN, lines them up. An alloy's conduction edge is the centre of its lowest unfolded valley. Its valence edge comes from the centre of its cell's three top levels, split again by the standard three-band formula, with its parents' calculated splitting under this strain and the cell's own strength of spin–orbit coupling.", "check_against_measurements": {"summary": "Against 14 measured junctions between families, the barrier for holes missed by 0.38 eV on average and by up to 0.75. Ten have germanium or its tin alloy as one side, six of them from one laboratory, and all ten steps came out too large in size. Only two join a III–V to a II–VI, and both came out about 0.2 eV too small. The other two, with silicon and copper chloride, came out 0.6 eV too small, and silicon-rich layers were left out of these rules after that was seen. Ten were measured on (001), where the offset depends on the interface's make-up, and all were calculated on (110). Barriers for electrons missed by 0.34 on average, their changes were no better than predicting none, and the gaps weren't scored.", "properties": {"barrier for holes": {"bar": "missed, with values 0.38 eV off on average against a bar of 0.34, though its error in a change is 0.17 where predicting no change has 0.49", "least_change_taken_as_resolved": "0.65 eV"}}, "failed": {"barrier for electrons": "an error in a change of 0.34 eV, against a bar of 0.17 and 0.33 for predicting no change"}}, "limits": "The atoms are at rest and the interfaces abrupt. Each layer is taken as coherent and uniform, whether or not it could be grown so. This method's gaps are mostly too small, by up to about 0.3 eV in cubic III–V compounds, 0.5 in cubic II–VI ones and 0.9 in ZnO, so it can close a narrow gap that is really open. Real interfaces between families mix and dope each other, which is left out. Against the centre of the top levels in cells of 256 atoms, in r²SCAN without spin–orbit coupling, an alloy's valence edge was mostly within 0.04 eV, but up to 0.12 too low in alloys of very unlike anions, whose highest, partly localised level lay up to 0.18 above it. The small cell also mixes the valleys, so the conduction edge can lie 0.3 eV above the cell's lowest level, and is then uncertain by about 0.1.", "definition": "A barrier is the step in energy that a carrier meets in passing from the first layer into the second, as the mean of the superlattice's two interfaces. For electrons it is the second layer's conduction edge less the first's, and for holes the first layer's valence edge less the second's.", "barriers_eV": {"HSE06": {"electrons": -0.454, "holes": -1.713}, "HSE06 with spin–orbit coupling": {"electrons": -0.454, "holes": -1.77}}, "alignment_as_calculated": "of type I, with both carriers in the second layer, though its smaller barrier is near enough to zero for the method's error to change the type", "first_layer": {"material": "MgS0.4375Te0.5625", "cell": "one special quasirandom structure of 32 atoms", "unstrained_a_by_Vegards_law_A": 6.1, "mean_strain_in_plane_percent": 0.15, "strain_along_growth_axis_percent": -0.29, "mean_tensile_stress_in_plane_GPa": 0.5, "mean_bond_lengths_A": {"Mg–S": 2.493, "Mg–Te": 2.773}, "band_gap_eV": {"HSE06": 2.982, "HSE06 with spin–orbit coupling": 2.817}, "HSE06_valleys_above_conduction_edge_eV": {"Γ": [0.0], "X": [0.43, 0.42, 0.38], "Δ": [0.6, 0.6, 0.55], "L": [1.24, 1.24, 1.23, 1.24]}, "splitting_of_top_two_valence_bands_from_its_parents_under_this_strain_eV": 0.01, "small_cells_own_highest_level_above_the_valence_edge_eV": 0.087, "structure_before_relaxing": {"cell_A": [[8.639, 0.0, 0.0], [0.0, 12.218, 0.0], [0.0, 0.0, 8.619]], "symbols": ["Mg", "S", "Mg", "S", "Mg", "Te", "Mg", "Te", "Mg", "S", "Mg", "S", "Mg", "Te", "Mg", "S", "Mg", "Te", "Mg", "Te", "Mg", "Te", "Mg", "Te", "Mg", "S", "Mg", "S", "Mg", "Te", "Mg", "Te"], "positions_A": [[0.0, 0.0, 1.077], [0.0, 1.527, 3.232], [2.16, 3.054, 3.232], [2.16, 4.582, 1.077], [0.0, 0.0, 5.387], [0.0, 1.527, 7.542], [2.16, 3.054, 7.542], [2.16, 4.582, 5.387], [0.0, 6.109, 1.077], [0.0, 7.636, 3.232], [2.16, 9.164, 3.232], [2.16, 10.691, 1.077], [0.0, 6.109, 5.387], [0.0, 7.636, 7.542], [2.16, 9.164, 7.542], [2.16, 10.691, 5.387], [4.32, 0.0, 1.077], [4.32, 1.527, 3.232], [6.48, 3.054, 3.232], [6.48, 4.582, 1.077], [4.32, 0.0, 5.387], [4.32, 1.527, 7.542], [6.48, 3.054, 7.542], [6.48, 4.582, 5.387], [4.32, 6.109, 1.077], [4.32, 7.636, 3.232], [6.48, 9.164, 3.232], [6.48, 10.691, 1.077], [4.32, 6.109, 5.387], [4.32, 7.636, 7.542], [6.48, 9.164, 7.542], [6.48, 10.691, 5.387]]}, "structure_after_relaxing": {"cell_A": [[8.639, 0.0, 0.0], [0.0, 12.218, 0.0], [0.0, 0.0, 8.602]], "symbols": ["Mg", "S", "Mg", "S", "Mg", "Te", "Mg", "Te", "Mg", "S", "Mg", "S", "Mg", "Te", "Mg", "S", "Mg", "Te", "Mg", "Te", "Mg", "Te", "Mg", "Te", "Mg", "S", "Mg", "S", "Mg", "Te", "Mg", "Te"], "positions_A": [[0.006, -0.208, 1.262], [0.075, 1.404, 3.157], [1.966, 3.015, 3.042], [2.117, 4.641, 1.178], [0.221, -0.032, 5.167], [0.054, 1.398, 7.572], [2.138, 3.24, 7.739], [2.147, 4.628, 5.307], [0.17, 6.165, 1.262], [0.076, 7.759, 3.154], [2.173, 9.175, 3.206], [2.123, 10.643, 1.18], [0.005, 6.365, 5.186], [0.064, 7.728, 7.591], [2.126, 9.532, 7.534], [2.131, 10.614, 5.272], [4.316, -0.369, 1.148], [4.259, 1.465, 3.176], [6.678, 2.8, 3.211], [6.484, 4.643, 1.15], [4.144, -0.199, 5.332], [4.231, 1.387, 7.593], [6.454, 3.023, 7.514], [6.494, 4.643, 5.281], [4.107, 6.134, 1.269], [4.27, 7.764, 3.141], [6.505, 8.969, 3.037], [6.517, 10.645, 1.205], [4.314, 6.356, 5.164], [4.257, 7.755, 7.588], [6.507, 9.341, 7.737], [6.542, 10.626, 5.277]]}}, "second_layer": {"material": "GaSb", "cell": "four atoms", "unstrained_a_by_Vegards_law_A": 6.109, "mean_strain_in_plane_percent": 0.0, "strain_along_growth_axis_percent": 0.0, "mean_tensile_stress_in_plane_GPa": -0.1, "mean_bond_lengths_A": {"Ga–Sb": 2.645}, "band_gap_eV": {"HSE06": 0.815, "HSE06 with spin–orbit coupling": 0.593}, "HSE06_valleys_above_conduction_edge_eV": {"Γ": [-0.0], "L": [0.19, 0.19, 0.19, 0.19], "Δ": [0.55, 0.55, 0.55], "X": [0.6, 0.6, 0.6]}, "r2SCAN_splitting_of_top_two_valence_bands_eV": 0.0, "structure_before_relaxing": {"cell_A": [[4.32, 0.0, 0.0], [0.0, 6.109, 0.0], [0.0, 0.0, 4.32]], "symbols": ["Ga", "Sb", "Ga", "Sb"], "positions_A": [[0.0, 0.0, 1.08], [0.0, 1.527, 3.24], [2.16, 3.054, 3.24], [2.16, 4.582, 1.08]]}, "structure_after_relaxing": {"cell_A": [[4.32, 0.0, 0.0], [0.0, 6.109, 0.0], [0.0, 0.0, 4.32]], "symbols": ["Ga", "Sb", "Ga", "Sb"], "positions_A": [[0.0, 0.0, 1.08], [0.0, 1.527, 3.24], [2.16, 3.054, 3.24], [2.16, 4.582, 1.08]]}}, "superlattice_before_relaxing": {"cell_A": [[8.639, 0.0, 0.0], [0.0, 12.218, 0.0], [0.0, 0.0, 34.483]], "symbols": ["Mg", "S", "Mg", "S", "Mg", "Te", "Mg", "Te", "Mg", "S", "Mg", "S", "Mg", "Te", "Mg", "S", "Mg", "Te", "Mg", "Te", "Mg", "Te", "Mg", "Te", "Mg", "S", "Mg", "S", "Mg", "Te", "Mg", "Te", "Mg", "S", "Mg", "S", "Mg", "Te", "Mg", "Te", "Mg", "S", "Mg", "S", "Mg", "Te", "Mg", "S", "Mg", "Te", "Mg", "Te", "Mg", "Te", "Mg", "Te", "Mg", "S", "Mg", "S", "Mg", "Te", "Mg", "Te", "Ga", "Sb", "Ga", "Sb", "Ga", "Sb", "Ga", "Sb", "Ga", "Sb", "Ga", "Sb", "Ga", "Sb", "Ga", "Sb", "Ga", "Sb", "Ga", "Sb", "Ga", "Sb", "Ga", "Sb", "Ga", "Sb", "Ga", "Sb", "Ga", "Sb", "Ga", "Sb", "Ga", "Sb", "Ga", "Sb", "Ga", "Sb", "Ga", "Sb", "Ga", "Sb", "Ga", "Sb", "Ga", "Sb", "Ga", "Sb", "Ga", "Sb", "Ga", "Sb", "Ga", "Sb", "Ga", "Sb", "Ga", "Sb", "Ga", "Sb", "Ga", "Sb", "Ga", "Sb"], "positions_A": [[0.006, 12.01, 1.262], [0.075, 1.404, 3.157], [1.966, 3.015, 3.042], [2.117, 4.641, 1.178], [0.221, 12.186, 5.167], [0.054, 1.398, 7.572], [2.138, 3.24, 7.739], [2.147, 4.628, 5.307], [0.17, 6.165, 1.262], [0.076, 7.759, 3.154], [2.173, 9.175, 3.206], [2.123, 10.643, 1.18], [0.005, 6.365, 5.186], [0.064, 7.728, 7.591], [2.126, 9.532, 7.534], [2.131, 10.614, 5.272], [4.316, 11.849, 1.148], [4.259, 1.465, 3.176], [6.678, 2.8, 3.211], [6.484, 4.643, 1.15], [4.144, 12.019, 5.332], [4.231, 1.387, 7.593], [6.454, 3.023, 7.514], [6.494, 4.643, 5.281], [4.107, 6.134, 1.269], [4.27, 7.764, 3.141], [6.505, 8.969, 3.037], [6.517, 10.645, 1.205], [4.314, 6.356, 5.164], [4.257, 7.755, 7.588], [6.507, 9.341, 7.737], [6.542, 10.626, 5.277], [0.006, 12.01, 9.864], [0.075, 1.404, 11.759], [1.966, 3.015, 11.644], [2.117, 4.641, 9.78], [0.221, 12.186, 13.769], [0.054, 1.398, 16.174], [2.138, 3.24, 16.341], [2.147, 4.628, 13.909], [0.17, 6.165, 9.864], [0.076, 7.759, 11.756], [2.173, 9.175, 11.808], [2.123, 10.643, 9.782], [0.005, 6.365, 13.788], [0.064, 7.728, 16.193], [2.126, 9.532, 16.135], [2.131, 10.614, 13.874], [4.316, 11.849, 9.749], [4.259, 1.465, 11.778], [6.678, 2.8, 11.813], [6.484, 4.643, 9.752], [4.144, 12.019, 13.934], [4.231, 1.387, 16.195], [6.454, 3.023, 16.115], [6.494, 4.643, 13.883], [4.107, 6.134, 9.871], [4.27, 7.764, 11.742], [6.505, 8.969, 11.639], [6.517, 10.645, 9.807], [4.314, 6.356, 13.765], [4.257, 7.755, 16.19], [6.507, 9.341, 16.339], [6.542, 10.626, 13.879], [0.0, -0.0, 18.284], [0.0, 1.527, 20.444], [2.16, 3.054, 20.444], [2.16, 4.582, 18.284], [0.0, -0.0, 22.603], [0.0, 1.527, 24.763], [2.16, 3.054, 24.763], [2.16, 4.582, 22.603], [0.0, -0.0, 26.923], [0.0, 1.527, 29.083], [2.16, 3.054, 29.083], [2.16, 4.582, 26.923], [0.0, -0.0, 31.243], [0.0, 1.527, 33.403], [2.16, 3.054, 33.403], [2.16, 4.582, 31.243], [0.0, 6.109, 18.284], [0.0, 7.636, 20.444], [2.16, 9.164, 20.444], [2.16, 10.691, 18.284], [0.0, 6.109, 22.603], [0.0, 7.636, 24.763], [2.16, 9.164, 24.763], [2.16, 10.691, 22.603], [0.0, 6.109, 26.923], [0.0, 7.636, 29.083], [2.16, 9.164, 29.083], [2.16, 10.691, 26.923], [0.0, 6.109, 31.243], [0.0, 7.636, 33.403], [2.16, 9.164, 33.403], [2.16, 10.691, 31.243], [4.32, -0.0, 18.284], [4.32, 1.527, 20.444], [6.48, 3.054, 20.444], [6.48, 4.582, 18.284], [4.32, -0.0, 22.603], [4.32, 1.527, 24.763], [6.48, 3.054, 24.763], [6.48, 4.582, 22.603], [4.32, -0.0, 26.923], [4.32, 1.527, 29.083], [6.48, 3.054, 29.083], [6.48, 4.582, 26.923], [4.32, -0.0, 31.243], [4.32, 1.527, 33.403], [6.48, 3.054, 33.403], [6.48, 4.582, 31.243], [4.32, 6.109, 18.284], [4.32, 7.636, 20.444], [6.48, 9.164, 20.444], [6.48, 10.691, 18.284], [4.32, 6.109, 22.603], [4.32, 7.636, 24.763], [6.48, 9.164, 24.763], [6.48, 10.691, 22.603], [4.32, 6.109, 26.923], [4.32, 7.636, 29.083], [6.48, 9.164, 29.083], [6.48, 10.691, 26.923], [4.32, 6.109, 31.243], [4.32, 7.636, 33.403], [6.48, 9.164, 33.403], [6.48, 10.691, 31.243]]}, "superlattice_after_relaxing": {"cell_A": [[8.639, 0.0, 0.0], [0.0, 12.218, 0.0], [0.0, 0.0, 34.483]], "symbols": ["Mg", "S", "Mg", "S", "Mg", "Te", "Mg", "Te", "Mg", "S", "Mg", "S", "Mg", "Te", "Mg", "S", "Mg", "Te", "Mg", "Te", "Mg", "Te", "Mg", "Te", "Mg", "S", "Mg", "S", "Mg", "Te", "Mg", "Te", "Mg", "S", "Mg", "S", "Mg", "Te", "Mg", "Te", "Mg", "S", "Mg", "S", "Mg", "Te", "Mg", "S", "Mg", "Te", "Mg", "Te", "Mg", "Te", "Mg", "Te", "Mg", "S", "Mg", "S", "Mg", "Te", "Mg", "Te", "Ga", "Sb", "Ga", "Sb", "Ga", "Sb", "Ga", "Sb", "Ga", "Sb", "Ga", "Sb", "Ga", "Sb", "Ga", "Sb", "Ga", "Sb", "Ga", "Sb", "Ga", "Sb", "Ga", "Sb", "Ga", "Sb", "Ga", "Sb", "Ga", "Sb", "Ga", "Sb", "Ga", "Sb", "Ga", "Sb", "Ga", "Sb", "Ga", "Sb", "Ga", "Sb", "Ga", "Sb", "Ga", "Sb", "Ga", "Sb", "Ga", "Sb", "Ga", "Sb", "Ga", "Sb", "Ga", "Sb", "Ga", "Sb", "Ga", "Sb", "Ga", "Sb", "Ga", "Sb"], "positions_A": [[0.006, 11.899, 1.161], [0.08, 1.232, 3.12], [1.981, 2.82, 2.917], [2.132, 4.473, 1.069], [0.212, 12.022, 5.121], [0.066, 1.24, 7.506], [2.156, 3.071, 7.592], [2.144, 4.461, 5.171], [0.203, 6.034, 1.214], [0.066, 7.616, 3.113], [2.159, 9.014, 3.145], [2.127, 10.502, 1.106], [0.012, 6.206, 5.123], [0.059, 7.561, 7.521], [2.126, 9.353, 7.453], [2.124, 10.456, 5.209], [4.318, 11.739, 0.974], [4.264, 1.273, 3.1], [6.679, 2.611, 3.156], [6.501, 4.514, 1.135], [4.132, 11.859, 5.273], [4.254, 1.234, 7.524], [6.479, 2.866, 7.434], [6.496, 4.484, 5.199], [4.111, 5.987, 1.259], [4.257, 7.616, 3.127], [6.484, 8.809, 2.917], [6.513, 10.491, 1.06], [4.308, 6.186, 5.125], [4.259, 7.588, 7.526], [6.505, 9.18, 7.604], [6.53, 10.472, 5.157], [0.006, 11.834, 9.778], [0.072, 1.228, 11.673], [1.978, 2.817, 11.475], [2.136, 4.463, 9.634], [0.2, 12.014, 13.692], [0.024, 1.327, 16.049], [2.154, 3.08, 16.071], [2.127, 4.486, 13.681], [0.192, 5.981, 9.783], [0.063, 7.596, 11.657], [2.157, 8.996, 11.671], [2.126, 10.486, 9.677], [-0.004, 6.215, 13.697], [0.033, 7.546, 16.144], [2.131, 9.313, 15.927], [2.124, 10.451, 13.726], [4.319, 11.69, 9.674], [4.262, 1.278, 11.74], [6.677, 2.628, 11.735], [6.498, 4.47, 9.676], [4.145, 11.837, 13.914], [4.299, 1.335, 16.122], [6.487, 3.027, 16.106], [6.5, 4.492, 13.778], [4.124, 5.951, 9.791], [4.258, 7.594, 11.648], [6.484, 8.794, 11.484], [6.514, 10.482, 9.675], [4.313, 6.16, 13.655], [4.268, 7.554, 16.087], [6.48, 9.173, 16.15], [6.533, 10.451, 13.712], [0.013, 0.062, 18.465], [-0.005, 1.731, 20.514], [2.159, 3.25, 20.555], [2.166, 4.676, 18.347], [-0.001, 0.18, 22.667], [0.001, 1.699, 24.84], [2.158, 3.231, 24.877], [2.158, 4.762, 22.719], [0.001, 0.178, 27.007], [-0.004, 1.715, 29.16], [2.159, 3.239, 29.201], [2.158, 4.766, 27.035], [0.009, 0.201, 31.322], [0.01, 1.587, 33.558], [2.157, 3.143, 33.479], [2.163, 4.766, 31.379], [0.01, 6.162, 18.477], [-0.005, 7.817, 20.532], [2.154, 9.34, 20.511], [2.165, 10.789, 18.313], [-0.002, 6.286, 22.693], [-0.0, 7.822, 24.846], [2.157, 9.351, 24.855], [2.157, 10.865, 22.68], [-0.001, 6.293, 26.999], [-0.005, 7.808, 29.164], [2.158, 9.327, 29.2], [2.157, 10.862, 27.032], [0.001, 6.299, 31.328], [0.018, 7.757, 33.52], [2.151, 9.29, 33.463], [2.165, 10.89, 31.345], [4.306, 0.076, 18.504], [4.318, 1.73, 20.547], [6.474, 3.262, 20.532], [6.474, 4.694, 18.327], [4.318, 0.172, 22.684], [4.315, 1.699, 24.842], [6.478, 3.223, 24.854], [6.479, 4.759, 22.705], [4.317, 0.17, 26.996], [4.322, 1.72, 29.129], [6.478, 3.25, 29.16], [6.48, 4.767, 27.0], [4.31, 0.219, 31.283], [4.307, 1.581, 33.519], [6.479, 3.072, 33.358], [6.475, 4.763, 31.33], [4.309, 6.187, 18.448], [4.32, 7.823, 20.523], [6.48, 9.352, 20.553], [6.473, 10.818, 18.377], [4.319, 6.288, 22.687], [4.317, 7.823, 24.846], [6.479, 9.347, 24.881], [6.48, 10.867, 22.717], [4.319, 6.292, 27.005], [4.322, 7.807, 29.176], [6.479, 9.342, 29.217], [6.48, 10.867, 27.046], [4.318, 6.314, 31.358], [4.302, 7.759, 33.569], [6.49, 9.255, 33.469], [6.474, 10.893, 31.373]]}, "run_times": ["r²SCAN+rVV10 relaxation of a strained layer in VASP, 2 runs (4 to 32 atoms): 118 to 4,332 s each on 16 vCPUs (AMD EPYC).", "r²SCAN and HSE06 levels of a strained layer in VASP, 2 runs (4 to 32 atoms): 167 to 1,120 s each on 16 vCPUs (AMD EPYC, Intel Xeon).", "r²SCAN levels of a strained layer, without and with spin–orbit coupling, in VASP, 2 runs (4 to 32 atoms): 142 to 589 s each on 16 vCPUs (AMD EPYC).", "r²SCAN relaxation of the superlattice in VASP (128 atoms): 5,233 s on 60 vCPUs (AMD EPYC)."]}